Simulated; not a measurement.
{"formula": "Ti5Ga3Al", "space_group": "P6_3/mcm", "property": "altermagnetism and spin splitting", "method": {"name": "r²SCAN", "program": "dft", "known_error": "Its classing of a given order agreed with a second analysis for all 137 antiferromagnets in our tests, so it is as sure as the calculated order and structure."}, "notes": ["The remaining notes are on the crystal's structure and ground state.", "r²SCAN can give a metal moments that are too large, or that the real one lacks, and can choose the wrong order."], "caution": "The crystal's structure or ground state is in some doubt; see the notes after the results.", "values": {"is_altermagnet": false, "largest_spin_moment_within_a_sphere_μB": 0.52}, "structure": {"cell": {"a": 7.812, "c": 5.422}, "sites": [["Ti", "4d", "1/3", "2/3", 0], ["Ti", "6g", 0.2991, 0, 0.25], ["Ga", "6g", 0.6323, 0, 0.25], ["Al", "2b", 0, 0, 0]], "relaxed_in": "r²SCAN", "starting_structure": "a calculated one from the Alexandria database"}, "ground_state": {"method": "r²SCAN", "program": "dft", "energy_above_hull_meV_per_atom": 43, "magnetic_order": "antiferromagnetic", "kind_of_order_is_decided_in_this_method": false}, "notes_on_the_results": {"notes": ["In the calculated order, spins are parallel out to 2.71 Å, and opposed in all of the Ti1–Ti1 pairs at 4.51 Å and in all at 5.26 Å. An element's sites are numbered as they come in the structure. The real crystal's pattern can be another.", "It isn't an altermagnet, since an inversion takes one spin's atoms to the other's, which makes the two spins' bands the same at every k-point. None of the orders that were searched is one.", "The remaining notes are on the crystal's structure and ground state.", "The magnetic order is undecided, since the lowest states are too close to rank with confidence."]}}